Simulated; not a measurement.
{"material": "amorphous Ti₅₃Hf₃₈Nb₉ oxide", "family": "optical oxide films and glasses", "design": {"base": "Ti", "second": "Nb", "second_percent": 9, "third": "Hf", "third_percent": 38, "fourth": null, "fourth_percent": 0}, "nominal_atomic_percent": {"Hf": 12.48, "Nb": 2.96, "O": 67.16, "Ti": 17.41}, "method": "The learned potential PET-MAD-S 1.6 cooled 6 melts of about 100 atoms (starting temperature 3900 to 4300 K) at 85 to 95 K/ps, with its pressure corrected to DFT's, to 45% of their starting temperature, and then to 300 K in a few ps. r²SCAN+rVV10 then relaxed each glass's atoms and volume at 0 K. Springs kept the hot anions from pairing. So fast a quench leaves more disorder than a real glass has, and the composition may really crystallise or unmix. VASP then calculated the cells in r²SCAN+rVV10 at one k-point, without spin. A cell counts as relaxed if no force is over 0.15 eV/Å. A learned potential proposes how the ions follow a strain or a field, and directions in which it slides are pinned. That can leave one cell's modulus a fifth too high. The moduli are Voigt's averages, an upper bound. Neighbours are counted within 1.32 times the cation's usual distance to its three nearest anions, and their means are over the cations. The mean bond length averages each kind of bond's median. The formation energy is from the elements' crystals and molecules, whose runs had their own cutoff and k-meshes, with no correction. The electrons' responses are plain r²SCAN's. The spectrum is of independent electrons on a finer mesh, with the empty bands raised by HSE06's shift. Tauc's line is fitted where α is 30,000 to 200,000 per cm, and no gap is given where it ends well below the cells' lowest transitions. The index is at 633 nm, from ε∞ in a finite field, with that spectrum's dispersion.", "check_against_measurements": {"summary": "Against measurements on dense films and bulk glasses of oxides and oxynitrides, this method's mean error, and its root-mean-square error in a change, were: density 1% low and 5% (45 cases); Young's modulus 18% low and 21% (29 cases); index 1% high and 3% (34 cases); dielectric constant κ 3% low and 37% (76 cases); Tauc gap 13% low and 23% (31 cases, and 1 with no value). Over amorphous materials of all sorts, they were 1% high and 2% for 50 bond lengths, and 1% high and 13% for 53 coordination numbers. No formation energy or thermal conductivity was compared.", "properties": {"density": {"bar": "met", "least_change_taken_as_resolved": "12%"}, "Young's modulus": {"bar": "missed, with an error in a change of 21% (23% among films), against a bar of 11% and 64% for predicting no change", "least_change_taken_as_resolved": "26%"}, "refractive index": {"bar": "missed, with an error in a change of 4.1% among films, against a bar of 3.5% and 19% for predicting no change", "least_change_taken_as_resolved": "7%"}, "dielectric constant κ": {"bar": "missed, with an error in a change of 37% (45% among films), against a bar of 15% and 90% for predicting no change", "least_change_taken_as_resolved": "57%"}, "Tauc gap": {"bar": "missed, with an error in a change of 23%, against a bar of 9% and 39% for predicting no change", "least_change_taken_as_resolved": "26%"}, "mean bond length": {"bar": "missed, with an error in a change of 2.7% among films, against a bar of 2% and 22% for predicting no change", "least_change_taken_as_resolved": "4%"}, "mean coordination number": {"bar": "missed, with an error in a change of 13% (15% among films), against a bar of 10% and 69% for predicting no change", "least_change_taken_as_resolved": "17%"}}}, "density_g_per_cm3": {"mean": 6.188, "standard_error": 0.042, "cells": 6}, "youngs_modulus_gpa": {"mean": 134.876, "standard_error": 7.826, "cells": 6}, "refractive_index": {"mean": 2.275, "standard_error": 0.012, "cells": 4}, "static_dielectric_constant": {"mean": 26.059, "standard_error": 1.115, "cells": 4}, "tauc_gap_ev": {"mean": 4.123, "standard_error": 0.048, "cells": 4}, "mean_coordination": {"mean": 5.96, "standard_error": 0.071, "cells": 6}, "mean_bond_length_angstrom": {"mean": 2.013, "standard_error": 0.003, "cells": 6}, "formation_energy_ev_per_atom": {"mean": -3.414, "standard_error": 0.009, "cells": 6}, "reuss_lower_bound_on_youngs_modulus_gpa": 120.771, "neighbours": {"Hf": {"O": {"number": 6.64, "median_distance_angstrom": 2.115}}, "Nb": {"O": {"number": 5.667, "median_distance_angstrom": 1.98}}, "O": {"Hf": {"number": 1.23, "median_distance_angstrom": 2.115}, "Nb": {"number": 0.252, "median_distance_angstrom": 1.98}, "Ti": {"number": 1.432, "median_distance_angstrom": 1.932}}, "Ti": {"O": {"number": 5.524, "median_distance_angstrom": 1.932}}}, "spectrum": {"note": "Near and below the gap it includes the defect states that so fast a quench leaves.", "photon_energy_ev": [3.1, 3.6, 4.1, 4.6, 5.1, 5.6, 6.1, 6.6, 7.1], "epsilon_2": [0.0, 0.0, 0.026, 0.758, 2.739, 4.6, 5.312, 5.28, 5.164]}, "notes_on_the_results": {"remarks": ["HSE06's highest filled and lowest empty levels at Γ, which may be a defect's, lie 4.09, 4.11, 4.04, 4.32 eV apart in the cells. It puts the six levels on each side of the gap 1.19 eV further apart, on average, than r²SCAN does.", "Tauc's line is fitted to the cells' mean r²SCAN spectrum of independent electrons, raised by that much, where α is 30,000 to 200,000 cm⁻¹. α first reaches 10,000 cm⁻¹ at 4.30 eV and 100,000 cm⁻¹ at 4.75 eV.", "The cells' own indices are 2.283, 2.306, 2.250, 2.261, and those cells' mean density is 6.171 g/cm³."]}, "run_times": ["melt and quench on the learned potential PET-MAD-S 1.6 (with VASP's single points, to correct its pressure), 6 runs (100 to 101 atoms): 6,224 to 7,401 s each on 4 vCPUs (AMD EPYC).", "r²SCAN+rVV10 relaxation in VASP, 6 runs (100 to 101 atoms): 482 to 2,370 s each on 16 vCPUs (AMD EPYC, Intel Xeon).", "r²SCAN response to a field in VASP, 4 runs (100 to 101 atoms): 1,368 to 3,143 s each on 16 vCPUs (AMD EPYC, Intel Xeon).", "r²SCAN+rVV10 force constants in VASP, 4 runs (100 to 101 atoms): 667 to 1,943 s each on 16 vCPUs (AMD EPYC, Intel Xeon).", "r²SCAN+rVV10 elastic constants in VASP, 6 runs (100 to 101 atoms): 1,203 to 2,489 s each on 16 vCPUs (AMD EPYC, Intel Xeon).", "HSE06 levels in VASP, 4 runs (100 to 101 atoms): 212 to 459 s each on 16 vCPUs (AMD EPYC, Intel Xeon).", "r²SCAN optical spectrum in VASP, 4 runs (100 to 101 atoms): 584 to 1,548 s each on 16 vCPUs (AMD EPYC, Intel Xeon)."]}